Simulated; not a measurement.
{"conductor": "Zr (hcp)", "boundary": "(10-14)[1-210] symmetric tilt boundary", "disorientation_deg": 49, "series": ["The resistance of grain boundaries in Zr (hcp): symmetric tilt about [1-210]", "The resistance of grain boundaries in Zr (hcp): twins by 180° about the boundary's normal", "The resistance of the (10-14)[1-210] symmetric tilt boundary in hcp conductors"], "method": "Landauer transmission at zero bias between two semi-infinite perfect crystals, from plane-wave PAW DFT in our DFT code, in r²SCAN, PBEsol and LAK (the meta-GGA of Lebeda, Aschebrock and Kümmel), all on one structure. The junction's potential comes from a slab of 94 atoms, with about 15 Å or more of each crystal, k-points that span 38 Å or more, a Gaussian smearing of 0.1 eV and no search for lower electronic states. Each crystal's potential comes from a bulk run of its own. The plane waves fade out smoothly around 300 eV in r²SCAN, 300 eV in PBEsol and 570 eV in LAK. The conductance per area, G, is averaged over the electrons' energies at 300 K, with the atoms at rest, and is summed over 765 inequivalent k-points in r²SCAN, which the program refined. With G₁ and G₂ the perfect crystals' ballistic conductances, the specific resistance is 1/G − (1/G₁ + 1/G₂)/2, a formula that takes the arriving electrons' directions to be randomised. 1 fΩ m² is 10⁻¹⁵ Ω m². In r²SCAN, PBEsol and LAK we left out the program's second self-consistent run, at 300 K and on refined k-points.", "structure_found_by": "The clean boundary is flat, ordered and at 0 K. 1,918 trials on interatomic potentials, ranked by the learned potential PET-MAD, proposed its forms. r²SCAN relaxed the best in a periodic bicrystal, whose boundaries are about 13 Å apart, and this is the lowest that ended soundly, or the simplest that ties with it. It was then set between two perfect crystals at r²SCAN's lattice, which were held at the offset of that bicrystal's grains, and r²SCAN relaxed the 25 Å between them again, in a slab with about 7 Å or more of each.", "tests": "On 15 ordered grain boundaries in 11 conductors, 25 Å of each crystal in the slab changed the resistance by at most 0.5%. Relaxing a region about 10 Å thicker around each of those boundaries changed its resistance by at most 2%. As a second code, SIESTA with TBtrans repeated 200 of our smaller ordered boundaries in PBEsol, on the same structures and by the same formula. Of those, 95 had a guest, and 183 were drawn at random. It gave no result on 2 more. Our DFT code's whole resistance differed from SIESTA's by a median 1.3%, and by at most 20%.", "lab_check": "This method missed its lab check. As a share of what measured polycrystals show for each boundary crossed, which is itself uncertain by up to twofold, the median resistance of clean coincidence boundaries was about 90% in Al, 20% in Cu and 20% in Ni. Against less certain measurements it was about 50% in Au and 80% in Mo. Aluminium's coherent twin resisted 9 times as much as in its one measurement, in each of two programs. Earlier studies by this method missed too, as real boundaries in bulk metals resisted more than the calculated ones.", "doubts": ["Some of these results are doubtful; see the notes after them."], "results": {"r²SCAN": {"specific_resistance_fOhm_m2": 2.92, "conductance_per_fOhm_m2": 0.2159, "perfect_crystal's_ballistic_conductance_per_fOhm_m2": 0.584, "percent_of_channels_reflected": 63.1, "program's_estimate_of_the_k_sum's_error_in_the_conductance_percent": 0.7}, "PBEsol": {"specific_resistance_fOhm_m2": 2.84, "conductance_per_fOhm_m2": 0.2254, "perfect_crystal's_ballistic_conductance_per_fOhm_m2": 0.627, "percent_of_channels_reflected": 64.0, "program's_estimate_of_the_k_sum's_error_in_the_conductance_percent": 0.7}, "LAK": {"specific_resistance_fOhm_m2": 2.97, "conductance_per_fOhm_m2": 0.2088, "perfect_crystal's_ballistic_conductance_per_fOhm_m2": 0.55, "percent_of_channels_reflected": 62.0, "program's_estimate_of_the_k_sum's_error_in_the_conductance_percent": 0.7}}, "range_across_methods_as_percent_of_their_mean": 4.4, "resistivity_that_one_such_boundary_across_a_line_every_10_nm_would_add_uOhm_cm": {"r²SCAN": 29.2, "PBEsol": 28.4, "LAK": 29.7}, "copper_calculated_likewise": {"boundary": "Σ5 (210)[001] symmetric tilt boundary", "specific_resistance_fOhm_m2": {"r²SCAN": 0.142, "PBEsol": 0.14, "LAK": 0.146}, "this_boundary's_over_that": {"r²SCAN": 21, "PBEsol": 20, "LAK": 20}}, "the_boundary": {"about": "In r²SCAN, for the clean boundary in the periodic bicrystal. A bond joins atoms within 3.9 Å. An atom is disturbed if its neighbours lie, as a root mean square, over a tenth of the shortest bond from their places in either grain. The grains are distorted even in their middles, so the bicrystal's two boundaries interact. ", "lattice_constants_A": [3.245, 3.245, 5.154], "energy_J_m2": 0.676, "excess_volume_A3_per_A2": -0.02, "repeat's_area_A2": 40.1, "the_boundary's_plane_is": "no mirror or glide plane", "disturbed_atoms_per_nm2": 32.4, "net_bonds_missing_per_nm2": -5.0, "shortest_distances_A": {"bicrystal": {"Zr–Zr": 2.8}, "bulk": {"Zr–Zr": 3.19}}}, "its_electrons": {"method": "r²SCAN", "percent_reflected_at_0.15_eV_below_the_Fermi_level_at_it_and_0.15_eV_above": [66, 63, 65]}, "structure": {"repeat_in_the_plane_A": [[3.2451, 0.0, 0.0], [0.0, 12.3665, 0.0]], "lower_crystal": {"fills_the_heights_below_A": 0.657, "vectors_A": [[-3.2451, 0.0, 0.0], [0.0, -12.3665, 0.0], [1.6225, 2.5546, 1.1713]], "atoms_A": [["Zr", 0.194, 5.986, 6.903], ["Zr", 1.817, 7.912, 4.951]]}, "atoms_between_A": [["Zr", 1.818, 5.578, 1.04], ["Zr", 0.189, 0.243, 1.448], ["Zr", 0.188, 8.133, 2.221], ["Zr", 1.811, 2.807, 2.598], ["Zr", 1.806, 10.687, 3.397], ["Zr", 0.207, 5.358, 3.778], ["Zr", 0.186, 0.887, 4.545], ["Zr", 1.803, 7.911, 4.952], ["Zr", 1.861, 3.438, 5.733], ["Zr", 0.175, 10.464, 6.125], ["Zr", 0.154, 5.973, 6.892], ["Zr", 1.788, 0.691, 7.268], ["Zr", 1.765, 8.51, 8.084], ["Zr", 0.339, 3.234, 8.483], ["Zr", 0.146, 11.083, 9.135], ["Zr", 1.746, 5.818, 9.662], ["Zr", 2.184, 1.348, 10.383], ["Zr", 0.082, 8.263, 10.804], ["Zr", 3.198, 3.987, 11.626], ["Zr", 1.606, 11.068, 11.82], ["Zr", 1.188, 1.764, 13.139], ["Zr", 1.51, 6.262, 13.118], ["Zr", 3.157, 8.918, 13.567], ["Zr", 3.041, 11.878, 14.55], ["Zr", 3.013, 4.014, 14.85], ["Zr", 1.469, 9.592, 15.948], ["Zr", 3.072, 6.83, 16.251], ["Zr", 1.451, 1.615, 16.266], ["Zr", 1.423, 4.423, 17.664], ["Zr", 3.08, 11.535, 17.721], ["Zr", 1.437, 8.744, 18.61], ["Zr", 3.061, 1.936, 19.006], ["Zr", 3.053, 6.302, 19.683], ["Zr", 1.45, 11.734, 20.32], ["Zr", 1.437, 3.824, 20.911], ["Zr", 3.061, 9.106, 21.302], ["Zr", 3.064, 1.304, 22.176], ["Zr", 1.435, 6.58, 22.468], ["Zr", 1.431, 11.055, 23.294], ["Zr", 3.054, 4.056, 23.666], ["Zr", 3.053, 8.504, 24.434], ["Zr", 1.433, 1.495, 24.876]], "upper_crystal": {"fills_the_heights_above_A": 25.235, "vectors_A": [[3.2451, 0.0, 0.0], [0.0, 12.3665, 0.0], [-1.6225, -2.5546, 1.1713]], "atoms_A": [["Zr", 3.051, 6.38, 19.769], ["Zr", 1.428, 4.455, 17.817]]}}, "notes_on_the_results": {"doubts": ["Its disturbed atoms lie in separate layers, or spread over more than 9 Å, so it may include a fault beside the named boundary, and its values are those of the whole.", "The bicrystal in which it was searched was distorted even in its grains' middles, so thicker grains may have another form.", "An atom moved by 0.3 Å in the last relaxation, so this form differs from the bicrystal's."]}, "run_times": ["r²SCAN relaxation between two leads, in our DFT code (66 atoms): 212 s on 32 vCPUs (AMD EPYC 9755).", "r²SCAN transmission in our DFT code (94 atoms): 1,051 s on 32 vCPUs (AMD EPYC 9755).", "PBEsol transmission in our DFT code (94 atoms): 83 s on one H100.", "LAK transmission in our DFT code (94 atoms): 137 s on one H100."]}